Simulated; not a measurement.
{"formula": "NiRuTe4", "space_group": "P2_1/c", "property": "Mössbauer parameters", "of": {"nucleus": "99Ru"}, "method": {"name": "r²SCAN", "program": "dft", "known_error": "In our tests its isomer shifts missed 11 measured ones by 0.06 mm/s on average, of a range of 1.9."}, "notes": ["The parameters are for atoms at rest. Velocities are for the γ ray of 89.4 keV. The coupling is eQVzz, for the excited level's tabulated quadrupole moment Q of +231 mb (Stone, IAEA, INDC(NDS)-0833, 2021).", "The hyperfine field rests on the calculated magnetic order, leaves out its orbital and dipolar parts, which can be as large, and isn't given as a value. In our tests on two oxides, with parallel spins, it was 0.9 and 2.9 times the measured one.", "The isomer shift is against Ru metal, from the density at the nucleus by a straight line that is fitted to the measured shifts of 11 sites. Four of those are complex ions, which we calculated in salts of our own choice. We haven't compared this nucleus's calculated couplings with measured ones.", "Spin–orbit coupling is left out, which can move the gradients at and beside Te. In our tests it moved some heavy elements' by next to nothing, and Bi's in Bi₂Se₃ by over half.", "The gradients are those of the magnetic state, whose order, uneven filling of the orbitals or slight distortion can give a site a gradient or an asymmetry that the structure's symmetry forbids.", "The remaining notes are on the crystal's structure and ground state.", "r²SCAN can give a metal moments that are too large, or that the real one lacks, and can choose the wrong order."], "structure": {"cell": {"a": 6.482, "b": 6.491, "c": 6.48, "beta": 90.31}, "sites": [["Ni", "2a", 0, 0, 0], ["Ru", "2d", 0.5, 0, 0.5], ["Te", "4e", 0.1285, 0.1243, 0.3775], ["Te", "4e", 0.3785, 0.6287, 0.3704]], "relaxed_in": "r²SCAN", "starting_structure": "a calculated one from the Alexandria database"}, "values": {"sites": {"Ru": {"isomer_shift_mm_per_s": -0.61, "quadrupole_coupling_mm_per_s": -0.36, "Vzz_1e21_V_per_m2": -4.68, "asymmetry": 0.2, "Vzz_axis": "at 53° to its shortest bond (to Te)", "contact_hyperfine_field_T": null}}}, "ground_state": {"method": "r²SCAN", "program": "dft", "energy_above_hull_meV_per_atom": 49, "magnetic_order": "antiferromagnetic"}, "notes_on_the_results": {"notes": ["At Ru the calculation gives a contact hyperfine field of size 0.2 T.", "By Löwdin's projections, Ru's d orbitals hold 7.57 electrons, and dxy + dx²−y² − (dxz + dyz)/2 − dz² is −0.17, with z along the axis of Vzz. These counts move charge from anions to cations, so they compare only between sites with like neighbours, and to about 0.03 electron. A positive imbalance makes Vzz more positive, but uneven p orbitals, which aren't counted, often outweigh it."]}, "run_times": {"this_property": ["r²SCAN single point with electric field gradients, 2 runs (12 atoms, spin-polarised): 96 s (320 k-points) and 2.9 min (686 k-points) on 16 vCPUs (AMD EPYC).", "r²SCAN single point (12 atoms, 320 k-points, spin-polarised): 2.5 min on 16 vCPUs (Intel Xeon).", "Together these used 1.9 vCPU-hours."]}}